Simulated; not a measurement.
{"material": "amorphous SiO₂/largely crystalline HfO₂ with an oxide layer of 75% Mg and 25% Pr", "family": "dipole layers between amorphous silica and largely crystalline hafnia", "design": {"dopant": "Mg", "codopant": "Pr", "share": 25}, "added_cations_1e14_per_cm2": {"Mg": 5.44, "Pr": 1.81}, "method": "Learned potentials made this structure. NEP89 quenched the two films, and PET-MAD relaxed them, and then, with every mass set to 25 u, melted the middle of the stack at 5000 K, held it at 3200 K for 4.5 ps, cooled it to 1400 K in 9 ps and then to 100 K, and relaxed it. r²SCAN in our DFT code at 500 eV (PAW, Γ point, dipole correction) then relaxed it for up to 12 steps, towards 0.12 eV/Å. Atoms tagged 0 stayed where the potentials put them, and those tagged 2 moved as one body. The undoped stacks' and crystalline oxides' values were calculated beforehand in our DFT code, with the same PAW files. A threshold shift is the vacuum step of a blank, which is the same stack with a layer of HfO₂, less this stack's. The learned potential is poor for open 4f shells, so it melted La in place of Pr, and only the DFT relaxation tells the two apart. There Pr is trivalent, with its 4f electrons held in the core, so their levels are left out of the gap.", "check_against_measurements": "This method missed its check: for six elements, differences between mean shifts were 0.32 V off, where 0.25 was allowed and predicting no change gives 0.44. That supports a large change's direction, and not its size. The other quantities are unchecked. No measured shift was compared for Pr.", "limits": "There is no silicon channel, gate metal or fixed charge, and the layer was put at the interface by hand. The potentials have no explicit long-range electrostatics. PET-MAD's energies favour large dipoles more than r²SCAN's do, so it probably exaggerates differences between layers. The slab's free faces can set its gap. The melt's height is fixed by an assumed volume for each oxide, which the added thickness mostly repeats.", "note": "This is one small glass. Its step scatters from glass to glass by 0.6 to 1.2 V, depending on the layer, so only the mean of many is a prediction. A state's shares are as our DFT code divides it among the atoms, and another division would give other shares.", "caution": "Some of these results are doubtful; see the notes after them.", "zero_of_the_shifts": "The blank only adds HfO₂ to HfO₂, which should shift nothing, yet its vacuum step lies 0.26 ± 0.05 V from that of the stack with no layer, for an unknown cause. So the zero of these shifts is unsure by about that much, and those from the blank were mostly more negative than the measured ones.", "threshold_shift_of_all_cells_V": {"mean": -0.412, "standard_error": 0.072, "cells": 128, "mean_from_the_stack_with_no_layer": -0.147}, "r2SCAN": {"vacuum_step_hafnia_less_silica_eV": -2.082, "slab_gap_eV": 3.361, "highest_filled_state_shares": {"Si": 0.0, "O": 0.9, "Hf": 0.02, "Mg": 0.06, "Pr": 0.0}, "lowest_empty_state_shares": {"Si": 0.0, "O": 0.42, "Hf": 0.57, "Mg": 0.0, "Pr": 0.0}, "threshold_shift_V": 0.299, "largest_force_left_eV_per_angstrom": 0.089, "dopants": {"Mg": {"effective_coordination_number": 4.29, "oxygen_bond_angstrom": 1.995, "share_of_its_oxygens_on_Si": 0.55, "share_of_its_oxygens_on_Hf": 0.45}, "Pr": {"effective_coordination_number": 6.08, "oxygen_bond_angstrom": 2.481, "share_of_its_oxygens_on_Si": 0.33, "share_of_its_oxygens_on_Hf": 0.58}}, "Si_O_Si_bridges": 41, "oxygens_on_one_Si": 14, "O_O_bonds": 0}, "structure_from_the_learned_potentials": {"cell_angstrom": [10.5, 10.5, 28.0], "elements": "Si Si Si O O Si O Si O O O O O Si O Si O Si O O O Si O O Si O O O O O Si Si Si O Si Si O Si O O O O Si O Si O O O O O Si Si O O O Si Si O O O Si O O Si O O O O O O O O O O Hf O Hf Hf Hf O O Hf O O O O O O Hf Hf O Hf Hf O O Hf Hf O O Hf Hf Hf O O O Hf O Hf O Hf Hf O O O O O Hf O O Hf O O O O O O O O O O Hf O O O O O Hf O O Hf O O O Hf O O O O Mg Mg Pr O Mg O Mg O Mg O O Mg Pr", "tags": "01111111100001010101110111110010001100111110011111000000000100001001011121112222112112211221212212122121211122121112112211112121121122212122222111111111111111111", "positions_angstrom": [[6.223, 4.49, 6.405], [6.549, 4.201, 9.527], [8.727, 2.311, 10.311], [0.46, 10.264, 10.947], [9.357, 7.558, 14.061], [0.594, 5.937, 10.92], [0.469, 5.227, 9.447], [9.896, 5.997, 13.748], [7.644, 3.461, 10.453], [4.187, 0.811, 5.755], [7.568, 8.087, 5.856], [6.368, 3.982, 7.933], [7.666, 4.291, 5.657], [3.264, 9.158, 12.498], [9.73, 7.758, 7.338], [2.441, 2.299, 16.078], [4.166, 2.169, 7.949], [6.285, 9.047, 11.652], [9.373, 4.705, 7.592], [5.352, 0.346, 15.31], [0.521, 1.623, 13.063], [10.238, 0.581, 12.135], [4.89, 8.663, 6.21], [8.926, 1.389, 11.61], [8.592, 8.977, 13.871], [4.432, 6.217, 9.42], [6.973, 5.729, 9.705], [6.888, 10.149, 10.646], [3.679, 10.112, 8.048], [10.27, 10.38, 7.065], [7.416, 0.036, 9.154], [9.988, 9.17, 8.079], [6.169, 7.696, 6.665], [6.127, 0.39, 8.23], [5.853, 6.897, 9.491], [4.887, 2.286, 11.321], [9.416, 6.224, 5.308], [9.2, 7.764, 5.803], [10.095, 3.002, 9.904], [3.646, 2.905, 12.118], [4.907, 9.362, 12.457], [0.43, 7.564, 10.741], [1.2, 8.928, 10.33], [8.571, 9.499, 8.756], [10.389, 3.931, 8.604], [6.014, 7.719, 10.865], [8.221, 1.421, 9.089], [5.22, 3.619, 10.341], [2.045, 5.544, 11.466], [9.66, 10.01, 13.214], [9.216, 4.729, 5.962], [3.746, 9.859, 6.428], [6.428, 7.874, 8.289], [5.076, 3.48, 5.8], [2.205, 9.547, 5.888], [0.645, 10.102, 5.732], [0.906, 2.618, 6.062], [0.977, 9.071, 8.699], [0.717, 1.18, 5.26], [5.96, 1.719, 12.399], [3.995, 2.358, 6.329], [5.842, 6.102, 6.367], [2.51, 2.918, 5.937], [4.596, 0.791, 8.711], [4.475, 1.064, 10.294], [0.59, 2.769, 7.682], [10.373, 3.712, 5.386], [2.696, 8.882, 10.965], [10.183, 8.895, 5.037], [7.958, 9.812, 15.09], [2.701, 6.27, 17.349], [2.581, 10.382, 13.188], [9.792, 4.867, 21.141], [4.425, 8.834, 18.873], [6.169, 2.585, 18.798], [2.6, 3.662, 17.018], [1.043, 0.732, 21.434], [6.292, 8.64, 22.531], [2.788, 3.394, 22.533], [6.292, 10.114, 21.142], [9.674, 4.01, 17.227], [9.788, 2.714, 18.85], [6.291, 2.142, 20.948], [1.122, 3.658, 19.087], [3.119, 2.598, 14.686], [4.54, 2.097, 22.906], [1.042, 2.102, 22.906], [4.402, 3.642, 18.858], [7.997, 3.778, 15.826], [9.791, 3.396, 22.533], [2.793, 10.117, 21.148], [9.83, 7.476, 18.735], [6.288, 3.393, 22.533], [5.843, 6.618, 16.983], [1.042, 7.35, 22.907], [9.795, 8.645, 22.535], [6.641, 1.319, 14.277], [2.792, 2.144, 20.948], [6.435, 3.996, 17.244], [4.541, 0.73, 21.433], [4.539, 5.979, 21.426], [0.404, 10.46, 17.642], [6.295, 7.391, 20.944], [4.571, 6.243, 19.245], [8.037, 2.098, 22.904], [4.832, 10.251, 17.225], [3.162, 1.201, 17.111], [2.85, 2.343, 18.892], [8.042, 7.348, 22.9], [1.041, 5.984, 21.43], [6.182, 7.562, 18.71], [1.038, 4.544, 22.96], [9.282, 1.174, 17.767], [9.309, 9.247, 18.121], [7.315, 8.725, 12.876], [4.54, 4.539, 22.954], [1.014, 5.044, 17.596], [1.114, 1.062, 19.251], [9.798, 2.147, 20.95], [2.792, 8.643, 22.533], [0.369, 9.87, 15.761], [4.225, 5.334, 15.377], [1.009, 6.268, 19.327], [8.475, 1.976, 15.109], [8.04, 4.54, 22.956], [6.466, 1.147, 17.538], [9.794, 10.117, 21.146], [6.526, 9.096, 17.534], [8.831, 5.045, 14.541], [6.291, 4.864, 21.141], [2.896, 7.6, 18.874], [8.03, 6.673, 19.172], [4.543, 7.346, 22.9], [2.79, 7.394, 20.946], [9.802, 7.396, 20.947], [4.494, 1.07, 19.3], [8.04, 5.979, 21.429], [7.981, 3.135, 19.368], [2.788, 4.867, 21.145], [8.041, 0.729, 21.433], [4.544, 9.787, 22.958], [8.04, 9.789, 22.959], [1.044, 9.793, 22.963], [4.595, 5.083, 17.304], [3.812, 8.72, 16.21], [10.409, 6.653, 17.025], [1.374, 8.764, 18.287], [0.905, 1.848, 16.198], [7.93, 10.334, 17.062], [2.604, 5.954, 13.244], [1.616, 8.033, 15.561], [4.49, 5.558, 12.86], [10.233, 1.044, 14.828], [9.988, 5.649, 12.136], [4.56, 3.919, 13.968], [3.029, 7.859, 13.498], [3.922, 5.158, 10.978], [6.297, 3.223, 14.704], [0.927, 5.975, 14.334], [2.444, 1.747, 13.077], [5.171, 7.327, 14.706]]}, "structure_after_r2SCAN": {"cell_angstrom": [10.5, 10.5, 28.0], "elements": "Si Si Si O O Si O Si O O O O O Si O Si O Si O O O Si O O Si O O O O O Si Si Si O Si Si O Si O O O O Si O Si O O O O O Si Si O O O Si Si O O O Si O O Si O O O O O O O O O O Hf O Hf Hf Hf O O Hf O O O O O O Hf Hf O Hf Hf O O Hf Hf O O Hf Hf Hf O O O Hf O Hf O Hf Hf O O O O O Hf O O Hf O O O O O O O O O O Hf O O O O O Hf O O Hf O O O Hf O O O O Mg Mg Pr O Mg O Mg O Mg O O Mg Pr", "tags": "01111111100001010101110111110010001100111110011111000000000100001001011121112222112112211221212212122121211122121112112211112121121122212122222111111111111111111", "positions_angstrom": [[6.223, 4.49, 6.405], [6.548, 4.257, 9.508], [8.698, 2.351, 10.273], [0.454, 10.337, 10.872], [9.361, 7.751, 14.074], [0.576, 5.988, 10.949], [0.432, 5.23, 9.494], [9.849, 6.178, 13.757], [7.666, 3.539, 10.418], [4.187, 0.811, 5.755], [7.568, 8.087, 5.856], [6.368, 3.982, 7.933], [7.666, 4.291, 5.657], [3.22, 9.284, 12.444], [9.73, 7.758, 7.338], [2.326, 2.673, 15.926], [4.166, 2.169, 7.949], [6.251, 9.088, 11.627], [9.373, 4.705, 7.592], [5.279, 0.612, 15.124], [0.487, 1.748, 12.922], [10.217, 0.656, 12.041], [4.89, 8.663, 6.21], [8.866, 1.426, 11.57], [8.546, 9.134, 13.812], [4.377, 6.256, 9.375], [6.925, 5.787, 9.72], [6.892, 10.181, 10.645], [3.679, 10.112, 8.048], [10.27, 10.38, 7.065], [7.42, 0.045, 9.142], [9.988, 9.17, 8.079], [6.169, 7.696, 6.665], [6.127, 0.39, 8.23], [5.793, 6.932, 9.476], [4.862, 2.369, 11.236], [9.416, 6.224, 5.308], [9.2, 7.764, 5.803], [10.101, 2.978, 9.887], [3.635, 3.03, 12.012], [4.882, 9.401, 12.472], [0.455, 7.62, 10.762], [1.201, 8.98, 10.311], [8.571, 9.499, 8.756], [10.389, 3.931, 8.604], [5.914, 7.789, 10.829], [8.193, 1.449, 9.064], [5.214, 3.676, 10.276], [2.001, 5.575, 11.546], [9.645, 10.078, 13.099], [9.216, 4.729, 5.962], [3.746, 9.859, 6.428], [6.428, 7.874, 8.289], [5.076, 3.48, 5.8], [2.205, 9.547, 5.888], [0.645, 10.102, 5.732], [0.906, 2.618, 6.062], [0.977, 9.071, 8.699], [0.717, 1.18, 5.26], [5.975, 1.832, 12.274], [3.995, 2.358, 6.329], [5.842, 6.102, 6.367], [2.51, 2.918, 5.937], [4.596, 0.791, 8.711], [4.447, 1.092, 10.284], [0.59, 2.769, 7.682], [10.373, 3.712, 5.386], [2.707, 8.984, 10.915], [10.183, 8.895, 5.037], [7.875, 10.071, 14.937], [2.572, 6.688, 17.163], [2.581, 10.545, 13.11], [9.672, 5.393, 20.977], [4.315, 9.272, 18.705], [6.026, 2.999, 18.605], [2.453, 4.045, 16.841], [0.923, 1.258, 21.27], [6.172, 9.166, 22.366], [2.668, 3.92, 22.369], [6.172, 10.64, 20.977], [9.577, 4.387, 17.055], [9.699, 3.119, 18.676], [6.172, 2.668, 20.784], [1.011, 4.127, 18.918], [2.983, 2.936, 14.518], [4.42, 2.623, 22.742], [0.922, 2.628, 22.742], [4.266, 4.101, 18.685], [7.893, 4.005, 15.729], [9.672, 3.922, 22.369], [2.673, 10.643, 20.983], [9.711, 7.907, 18.575], [6.169, 3.919, 22.368], [5.716, 7.019, 16.796], [0.922, 7.876, 22.742], [9.675, 9.171, 22.371], [6.63, 1.53, 14.142], [2.672, 2.67, 20.783], [6.277, 4.386, 17.049], [4.422, 1.256, 21.268], [4.42, 6.505, 21.262], [0.312, 10.871, 17.473], [6.175, 7.917, 20.78], [4.447, 6.694, 19.082], [7.918, 2.624, 22.74], [4.712, 10.607, 17.02], [3.093, 1.609, 16.955], [2.728, 2.797, 18.725], [7.923, 7.874, 22.736], [0.921, 6.51, 21.266], [6.064, 7.983, 18.53], [0.918, 5.07, 22.795], [9.181, 1.582, 17.608], [9.214, 9.677, 17.991], [7.273, 8.722, 12.852], [4.42, 5.065, 22.79], [0.884, 5.464, 17.397], [0.99, 1.529, 19.086], [9.678, 2.673, 20.785], [2.673, 9.169, 22.369], [0.257, 10.211, 15.625], [4.033, 5.629, 15.211], [0.904, 6.734, 19.16], [8.422, 2.216, 15.005], [7.92, 5.066, 22.791], [6.348, 1.563, 17.346], [9.674, 10.643, 20.982], [6.436, 9.508, 17.389], [8.699, 5.274, 14.472], [6.171, 5.39, 20.977], [2.786, 8.027, 18.694], [7.908, 7.113, 19.032], [4.423, 7.872, 22.735], [2.671, 7.92, 20.782], [9.683, 7.922, 20.783], [4.382, 1.559, 19.168], [7.921, 6.505, 21.264], [7.861, 3.503, 19.135], [2.669, 5.393, 20.98], [7.922, 1.255, 21.269], [4.424, 10.313, 22.794], [7.921, 10.315, 22.794], [0.924, 10.319, 22.799], [4.462, 5.495, 17.132], [3.707, 9.075, 16.052], [10.264, 7.079, 16.876], [1.292, 9.192, 18.08], [0.804, 2.186, 16.057], [7.838, 10.738, 16.903], [2.584, 6.03, 13.335], [1.512, 8.358, 15.428], [4.488, 5.762, 12.762], [10.17, 1.354, 14.679], [9.955, 5.778, 12.167], [4.544, 4.142, 13.866], [2.908, 8.002, 13.445], [3.862, 5.231, 10.957], [6.24, 3.424, 14.57], [0.852, 6.118, 14.42], [2.402, 1.915, 12.966], [5.084, 7.616, 14.512]]}, "notes_on_the_results": {"known_limit": "Where our DFT code holds a lanthanide's 4f shell in the core, it uses pslibrary's PAW files with an added f projector. That projector was set by agreement with VASP, so a repeat in VASP isn't wholly independent. "}, "run_times": ["melt and quench of 2 cells with the learned potential PET-MAD, 64 runs (161 atoms): 2,188 to 4,863 s each on 4 vCPUs (AMD EPYC, Intel Xeon).", "r²SCAN relaxation in our DFT code, 128 runs (161 atoms): 121 to 919 s each on 16 vCPUs (AMD EPYC, Intel Xeon).", "HSE06 single point in our DFT code, 4 runs (161 atoms): 596 to 662 s each on 16 vCPUs (AMD EPYC)."]}